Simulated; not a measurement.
{"molecule": "MoCl5(OH)", "what": "How pentachloro(hydroxo)molybdenum ionises, takes up an electron and breaks into ions, in the gas", "formula": "HCl5MoO", "ligands": {"OH": "hydroxo"}, "about": "Each species is calculated as one molecule in vacuum, in its lowest form found. Molecules are chosen to fill series, and some have never been made.", "series": ["The ions of MoCl5X, in the gas", "The ions of MoClₙ(OH), in the gas", "Ions by the loss of Cl from MoCl5X, in the gas", "Ions by the loss of Cl from MoClₙ(OH), in the gas", "Ions by the loss of X from MoCl5X, in the gas", "Ions by the loss of OH from MoClₙ(OH), in the gas"], "method": {"program": "PySCF 2.15.1, with density fitting. Our own code converges most of its orbitals, by direct minimisation, moves the atoms, and does some of its sums in a faster order.", "structures": "Relaxed in ωB97X-D3(BJ) and def2-TZVP (def2-SVP on C and H past 12 atoms), with core potentials beyond Kr, and with diffuse s and p functions for an anion. Differences of its forces gave the harmonic vibrations. Hirshfeld's charges and spins rest on spherical, spin-restricted Hartree–Fock atoms in their ground configurations, with fractional fillings.", "search": "A neutral's shapes, conformers and spins were searched with the learned potential OrbMol-v2, and then with DFT. Each ion was relaxed in its likely spins, first in def2-SVP, from the neutral's structure, from forms that the potential proposed and, with up to 8 atoms, from stretched and bent ones. It's the lowest form that any start reached, even if its bonds changed. Other isomers weren't searched for, and may lie lower.", "energies": "Differences of single points on those structures, with all electrons and scalar relativity (X2C), in x2c-TZVPPall with diffuse s, p and d functions (on H, x2c-TZVPall with a diffuse s). Each electronic state is the lowest found in ωB97X-D3(BJ), and the other methods start from it. Open shells are unrestricted, and so is a singlet where that was found to lower it. The main method is ωB97M-V, whose VV10 term is added after convergence, and B2GP-PLYP is a double hybrid. Each species has the spin that is lowest in ωB97M-V, unless all three other functionals put another lower. PBE0, and r²SCAN more so, tend to spread a hole or an extra electron too widely, which makes such ions too stable. An anion counts only if it holds its electron, in ωB97M-V and at its own structure, since the energy of one that doesn't depends on the basis.", "CCSD(T)": "On BHandHLYP's determinant of the same state, in x2c-QZVPPall with diffuse s to f functions (on H, x2c-TZVPPall with diffuse s and p). The empty orbitals are cut to the natural ones with fillings over about 10⁻⁴, and MP2 adds the rest. The valence is correlated, with the outer core of groups 1 to 12 and the filled d shell of groups 13 and 14. It isn't extrapolated to a complete basis.", "shared_terms": "Every method's value includes the same spin–orbit shift, from two-component X2C with Boettger's screening, in a split-valence basis, with 30% exact and 70% non-collinear Slater exchange, whose spin part is scaled where a transition metal's spin would otherwise change. In tests that scaling itself lowered a state by up to 0.14 eV (2% of an ionisation energy), and which states had it isn't recorded. The shift can also miss much of a degenerate level's lowering, which matters most in small radicals of heavy metals. Adiabatic values and thresholds are for 0 K, with the same unscaled zero-point energies. Vertical ones have none. An affinity is positive where the anion lies below the neutral.", "neutrals_whose_search_was_refined_in_PBE0-D3(BJ)_in_dft": ["MoCl5(OH)", "MoCl4(OH)", "MoCl5", "OH"]}, "checks_against_measurements": ["On 24 measured vertical ionisation energies of transition metals' compounds (d⁰ and d¹⁰ halides and oxides, metallocenes and two carbonyls), ωB97M-V is off by a mean of 0.22 eV (2.3%), which passes the limit of 5% that was set beforehand, as do its trends. It had no case like this one, so this counts as unchecked.", "On 23 measured adiabatic ionisation energies of transition metals' compounds (small oxides, carbonyls, Cp compounds and three monofluorides), ωB97M-V is off by a mean of 0.22 eV (2.9%), which passes the limit of 5% that was set beforehand, as do its trends. It had no case like this one, so this counts as unchecked.", "On 36 measured adiabatic electron affinities of transition metals' compounds (mostly oxides and carbonyls, with only two halides), ωB97M-V is off by a mean of 0.20 eV (9.8%), which passes the limit of 12% that was set beforehand, as do its trends. It had no case like this one, so this counts as unchecked.", "On 14 measured vertical detachment energies (two thirds of them of metal halides' closed-shell anions), ωB97M-V is off by a mean of 0.13 eV (2.7%), but that is too few to judge. It gave no value for 1 more. Its mean signed error is -2.0%, and its largest is 0.22 eV. Its differences between related molecules are 17% off, and 5 of the 5 that are clearly not zero have the right sign. The other methods' mean errors are PBE0-D3(BJ) 11.1% on 14, r²SCAN-D4 15.0% on 14, B2GP-PLYP-D3(BJ) 5.4% on 14, CCSD(T) 1.2% on 14.", "On 16 measured thresholds of dissociative ionisation (of halomethanes, three hydrides and three carbonyls), ωB97M-V is off by a mean of 0.25 eV (2.1%), which passes the limit of 3% that was set beforehand, as do its trends. It had no case like this one, so this counts as unchecked.", "Vertical affinities and the other thresholds have no check of their own."], "check_of_the_search": "120 of these molecules, of up to 25 atoms, were drawn at random and calculated again from other starts, with twice the search. Of 63 main-group ones, 59 kept their ionisation energies and adiabatic affinity within 0.05 eV (about 0.5% of an ionisation energy), and in 1 a value changed by over 0.2 eV or only one search found the ion. Of 57 with a transition metal, 54 kept their ionisation energies and adiabatic affinity within 0.05 eV (about 0.5% of an ionisation energy), and in none a value changed by over 0.2 eV or only one search found the ion.", "check_in_a_second_code": "Psi4 1.11 repeated ωB97M-V's single points for 56 small molecules drawn at random, from its own first guess and with no search for the electronic state. Of 99 adiabatic ionisation energies and affinities, 88 agree within 0.02 eV (about 0.2% of an ionisation energy, or 1% of an affinity), and 9 differ by over 0.1 eV. In 8 of those Psi4's total energies are the higher, as they would be if it stopped in a higher state. The median difference is 0.3 meV. ", "doubts": ["Some of these results are doubtful; see the notes after them."], "ionisation": {"vertical_ionisation_energy": {"eV": {"ωB97M-V": 10.84, "PBE0-D3(BJ)": 10.57, "r²SCAN-D4": 10.26, "B2GP-PLYP-D3(BJ)": 10.7, "CCSD(T)": 10.74}, "agreement": "They agree on its sign, and span 0.58 eV (5% of ωB97M-V's).", "of_which_eV": {"spin–orbit": -0.02}}, "adiabatic_ionisation_energy": {"the_ion_is": "rearranged", "eV": {"ωB97M-V": 8.73, "PBE0-D3(BJ)": 9.02, "r²SCAN-D4": 9.45, "B2GP-PLYP-D3(BJ)": 9.43, "CCSD(T)": 9.2}, "agreement": "They agree on its sign, and span 0.72 eV (8% of ωB97M-V's).", "of_which_eV": {"zero-point": -0.03, "spin–orbit": 0.0}}, "the_ion's_relaxation_from_the_neutral's_structure_in_ωB97M-V_eV": -2.1, "the_orbital_that_is_emptied_in_ωB97M-V": {"percent_on": {"Cl 3p": 97}, "rms_radius_Å": 1.9, "without_that_electron_it_is_a": "doublet"}, "notes": ["MoCl5(OH)⁺ has 1 stretched or broken Mo–Cl bond (3.72 Å) and 1 new Cl–Cl contact at a bonding distance (1.98 Å).", "A spectrum is unlikely to show the adiabatic value, since that form is so unlike the neutral, and a barrier may lie between them.", "In the search's def2-SVP, the lowest form with the neutral's bonds is a doublet 0.6 eV higher, which may not be a minimum."]}, "attachment": {"vertical_electron_affinity": {"eV": {"ωB97M-V": 4.62, "PBE0-D3(BJ)": 4.25, "r²SCAN-D4": 3.87, "B2GP-PLYP-D3(BJ)": 3.98, "CCSD(T)": 4.3}, "agreement": "They agree on its sign, and span 0.75 eV (16% of ωB97M-V's).", "of_which_eV": {"spin–orbit": 0.0}}, "adiabatic_electron_affinity": {"eV": {"ωB97M-V": 4.93, "PBE0-D3(BJ)": 4.54, "r²SCAN-D4": 4.23, "B2GP-PLYP-D3(BJ)": 4.31, "CCSD(T)": 4.62}, "agreement": "They agree on its sign, and span 0.70 eV (14% of ωB97M-V's).", "of_which_eV": {"zero-point": 0.02, "spin–orbit": 0.0}}, "anion's_vertical_detachment_energy": {"eV": {"ωB97M-V": 5.08, "PBE0-D3(BJ)": 4.66, "r²SCAN-D4": 4.25, "B2GP-PLYP-D3(BJ)": 4.33, "CCSD(T)": 4.68}, "agreement": "They agree on its sign, and span 0.83 eV (16% of ωB97M-V's).", "of_which_eV": {"spin–orbit": 0.0}}, "the_ion's_relaxation_from_the_neutral's_structure_in_ωB97M-V_eV": -0.29, "the_extra_electron's_orbital_in_the_relaxed_anion_in_ωB97M-V": {"percent_on": {"Mo 4d": 60, "Cl 3p": 36}, "rms_radius_Å": 1.8, "without_that_electron_it_is_a": "singlet"}}, "breaking": {"a_threshold_is": "The least energy that an electron has to bring, for two parts at rest in their lowest forms. An ion can appear later than that, since no barrier or rate of breaking is calculated, and attachment happens only at the molecule's resonances, which aren't calculated either. A negative threshold means that the step gives out energy. To break a bond into neutrals or an ion pair, an electron usually has to excite the molecule first, which can take several eV more than the energy given. Only the breaks that are listed were calculated, and another, such as one within a ligand or the loss of H2 or HX, may need less.", "breaks": [{"parts": [{"species": "MoCl4(OH)", "name": "tetrachloro(hydroxo)molybdenum", "spins": {"MoCl4(OH)": "doublet", "MoCl4(OH)⁺": "singlet", "MoCl4(OH)⁻": "triplet"}, "in_ωB97M-V_eV": {"adiabatic ionisation energy": 9.22, "adiabatic electron affinity": 4.17}}, {"species": "Cl", "name": "chlorine atom", "spins": {"Cl": "doublet", "Cl⁺": "triplet", "Cl⁻": "singlet"}, "in_ωB97M-V_eV": {"adiabatic ionisation energy": 12.99, "adiabatic electron affinity": 3.59}}], "thresholds": [{"bond dissociation energy at 0 K": "MoCl5(OH) → MoCl4(OH) + Cl", "eV": {"ωB97M-V": 0.98, "PBE0-D3(BJ)": 1.28, "r²SCAN-D4": 1.65, "B2GP-PLYP-D3(BJ)": 1.57, "CCSD(T)": 1.32}, "agreement": "They agree on its sign, and span 0.67 eV (68% of ωB97M-V's).", "of_which_eV": {"zero-point": -0.05, "spin–orbit": -0.06}}, {"dissociative ionisation": "e⁻ + MoCl5(OH) → MoCl4(OH)⁺ + Cl + 2 e⁻", "eV": {"ωB97M-V": 10.21, "PBE0-D3(BJ)": 10.27, "r²SCAN-D4": 10.38, "B2GP-PLYP-D3(BJ)": 10.26, "CCSD(T)": 10.25}, "agreement": "They agree on its sign, and span 0.17 eV (2% of ωB97M-V's).", "of_which_eV": {"zero-point": -0.02, "spin–orbit": -0.04}, "dissociation_energy_of_MoCl5(OH)⁺_into_these_in_ωB97M-V_eV": 1.48}, {"dissociative ionisation": "e⁻ + MoCl5(OH) → MoCl4(OH) + Cl⁺ + 2 e⁻", "eV": {"ωB97M-V": 13.97, "PBE0-D3(BJ)": 14.26, "r²SCAN-D4": 14.67, "B2GP-PLYP-D3(BJ)": 14.46, "CCSD(T)": 14.22}, "agreement": "They agree on its sign, and span 0.70 eV (5% of ωB97M-V's).", "of_which_eV": {"zero-point": -0.05, "spin–orbit": -0.04}, "dissociation_energy_of_MoCl5(OH)⁺_into_these_in_ωB97M-V_eV": 5.24}, {"dissociative attachment": "e⁻ + MoCl5(OH) → MoCl4(OH)⁻ + Cl", "eV": {"ωB97M-V": -3.18, "PBE0-D3(BJ)": -2.61, "r²SCAN-D4": -2.05, "B2GP-PLYP-D3(BJ)": -2.26, "CCSD(T)": -2.72}, "agreement": "They agree on its sign, and span 1.13 eV (36% of ωB97M-V's).", "of_which_eV": {"zero-point": -0.04, "spin–orbit": -0.04}, "dissociation_energy_of_MoCl5(OH)⁻_into_these_in_ωB97M-V_eV": 1.75}, {"dissociative attachment": "e⁻ + MoCl5(OH) → MoCl4(OH) + Cl⁻", "eV": {"ωB97M-V": -2.6, "PBE0-D3(BJ)": -2.24, "r²SCAN-D4": -1.93, "B2GP-PLYP-D3(BJ)": -1.93, "CCSD(T)": -2.21}, "agreement": "They agree on its sign, and span 0.67 eV (26% of ωB97M-V's).", "of_which_eV": {"zero-point": -0.05, "spin–orbit": -0.02}, "dissociation_energy_of_MoCl5(OH)⁻_into_these_in_ωB97M-V_eV": 2.33}, {"ion pair": "e⁻ + MoCl5(OH) → MoCl4(OH)⁺ + Cl⁻ + e⁻", "eV": {"ωB97M-V": 6.62, "PBE0-D3(BJ)": 6.75, "r²SCAN-D4": 6.81, "B2GP-PLYP-D3(BJ)": 6.75, "CCSD(T)": 6.73}, "agreement": "They agree on its sign, and span 0.19 eV (3% of ωB97M-V's).", "of_which_eV": {"zero-point": -0.02, "spin–orbit": 0.0}}]}, {"parts": [{"species": "MoCl5", "name": "molybdenum pentachloride", "spins": {"MoCl5": "doublet", "MoCl5⁺": "singlet", "MoCl5⁻": "triplet"}, "in_ωB97M-V_eV": {"adiabatic ionisation energy": 9.47, "adiabatic electron affinity": 4.39}}, {"species": "OH", "name": "hydroxyl radical", "spins": {"OH": "doublet", "OH⁺": "triplet", "OH⁻": "singlet"}, "in_ωB97M-V_eV": {"adiabatic ionisation energy": 12.98, "adiabatic electron affinity": 1.7}}], "thresholds": [{"bond dissociation energy at 0 K": "MoCl5(OH) → MoCl5 + OH", "eV": {"ωB97M-V": 1.7, "PBE0-D3(BJ)": 1.86, "r²SCAN-D4": 2.22, "B2GP-PLYP-D3(BJ)": 2.18, "CCSD(T)": 2.03}, "agreement": "They agree on its sign, and span 0.52 eV (31% of ωB97M-V's).", "of_which_eV": {"zero-point": -0.14, "spin–orbit": -0.02}}, {"dissociative ionisation": "e⁻ + MoCl5(OH) → MoCl5⁺ + OH + 2 e⁻", "eV": {"ωB97M-V": 11.16, "PBE0-D3(BJ)": 11.03, "r²SCAN-D4": 11.11, "B2GP-PLYP-D3(BJ)": 11.06, "CCSD(T)": 11.2}, "agreement": "They agree on its sign, and span 0.17 eV (2% of ωB97M-V's).", "of_which_eV": {"zero-point": -0.13, "spin–orbit": 0.0}, "dissociation_energy_of_MoCl5(OH)⁺_into_these_in_ωB97M-V_eV": 2.43}, {"dissociative ionisation": "e⁻ + MoCl5(OH) → MoCl5 + OH⁺ + 2 e⁻", "eV": {"ωB97M-V": 14.67, "PBE0-D3(BJ)": 14.82, "r²SCAN-D4": 15.22, "B2GP-PLYP-D3(BJ)": 15.11, "CCSD(T)": 14.96}, "agreement": "They agree on its sign, and span 0.55 eV (4% of ωB97M-V's).", "of_which_eV": {"zero-point": -0.18, "spin–orbit": -0.02}, "dissociation_energy_of_MoCl5(OH)⁺_into_these_in_ωB97M-V_eV": 5.94}, {"dissociative attachment": "e⁻ + MoCl5(OH) → MoCl5⁻ + OH", "eV": {"ωB97M-V": -2.7, "PBE0-D3(BJ)": -2.24, "r²SCAN-D4": -1.66, "B2GP-PLYP-D3(BJ)": -1.8, "CCSD(T)": -2.16}, "agreement": "They agree on its sign, and span 1.04 eV (39% of ωB97M-V's).", "of_which_eV": {"zero-point": -0.16, "spin–orbit": 0.0}, "dissociation_energy_of_MoCl5(OH)⁻_into_these_in_ωB97M-V_eV": 2.23}, {"dissociative attachment": "e⁻ + MoCl5(OH) → MoCl5 + OH⁻", "eV": {"ωB97M-V": -0.01, "PBE0-D3(BJ)": 0.28, "r²SCAN-D4": 0.61, "B2GP-PLYP-D3(BJ)": 0.44, "CCSD(T)": 0.25}, "agreement": "They leave its sign open, as one is within 0.05 eV of zero, and span 0.62 eV.", "of_which_eV": {"zero-point": -0.14, "spin–orbit": -0.02}, "dissociation_energy_of_MoCl5(OH)⁻_into_these_in_ωB97M-V_eV": 4.92}, {"ion pair": "e⁻ + MoCl5(OH) → MoCl5⁺ + OH⁻ + e⁻", "eV": {"ωB97M-V": 9.46, "PBE0-D3(BJ)": 9.45, "r²SCAN-D4": 9.49, "B2GP-PLYP-D3(BJ)": 9.32, "CCSD(T)": 9.42}, "agreement": "They agree on its sign, and span 0.17 eV (2% of ωB97M-V's).", "of_which_eV": {"zero-point": -0.13, "spin–orbit": 0.0}}]}], "notes": ["In ωB97M-V the lowest dissociative ionisation here is e⁻ + MoCl5(OH) → MoCl4(OH)⁺ + Cl + 2 e⁻, at 10.21 eV. It's the lowest in the other methods too.", "In ωB97M-V the lowest dissociative attachment here is e⁻ + MoCl5(OH) → MoCl4(OH)⁻ + Cl, at -3.18 eV. It's the lowest in the other methods too."]}, "structures": [{"species": "MoCl5(OH)", "spin": "singlet", "in_ωB97X-D3(BJ)": {"parts": [{"part": "Mo", "count": 1, "Hirshfeld_charge_e": 0.78}, {"part": "Cl", "count": 3, "distances_Å": {"Mo–Cl": 2.271}, "Hirshfeld_charge_e": -0.14}, {"part": "Cl", "count": 1, "distances_Å": {"Mo–Cl": 2.353}, "Hirshfeld_charge_e": -0.21}, {"part": "Cl", "count": 1, "distances_Å": {"Mo–Cl": 2.258}, "Hirshfeld_charge_e": -0.12}, {"part": "OH", "count": 1, "distances_Å": {"Mo–O": 1.82}, "Hirshfeld_charge_e": -0.04}], "angles_degrees": {"Cl–Mo–Cl": [82, 87, 93, 102, 171, 176], "Cl–Mo–O": [79, 94, 96, 162]}, "zero_point_energy_eV": 0.567, "harmonic_wavenumbers_cm⁻¹": "64 73 91 170 171 182 210 228 272 321 348 393 402 424 520 691 788 3796", "atoms_Å": "Mo 0.000 0.000 0.000; Cl -0.812 0.079 -2.120; Cl 1.222 -1.973 -0.389; Cl 1.878 0.966 -0.798; Cl -1.303 1.797 0.430; Cl 0.860 0.283 2.083; O -1.204 -1.253 0.540; H -1.061 -2.210 0.533"}}, {"species": "MoCl5(OH)⁺", "spin": "doublet", "⟨S²⟩_in_ωB97M-V": 0.75, "starts_relaxed": {"by the learned potential": 20, "by DFT": 8}, "in_ωB97X-D3(BJ)": {"parts": [{"part": "Mo", "count": 1, "Hirshfeld_charge_e": 0.78, "Hirshfeld_spin": 0.75}, {"part": "Cl", "count": 1, "distances_Å": {"Mo–Cl": 3.719}, "Hirshfeld_charge_e": 0.12, "Hirshfeld_spin": 0.0}, {"part": "Cl", "count": 2, "distances_Å": {"Mo–Cl": 2.187}, "Hirshfeld_charge_e": -0.02, "Hirshfeld_spin": 0.1}, {"part": "Cl", "count": 1, "distances_Å": {"Mo–Cl": 2.715}, "Hirshfeld_charge_e": 0.13, "Hirshfeld_spin": 0.01}, {"part": "Cl", "count": 1, "distances_Å": {"Mo–Cl": 2.192}, "Hirshfeld_charge_e": -0.02, "Hirshfeld_spin": 0.06}, {"part": "OH", "count": 1, "distances_Å": {"Mo–O": 1.782}, "Hirshfeld_charge_e": 0.02, "Hirshfeld_spin": 0.0}], "angles_degrees": {"Cl–Mo–Cl": [31, 72, 79, 84, 96, 99, 110, 112, 154, 175], "Cl–Mo–O": [66, 83, 99, 116, 126]}, "zero_point_energy_eV": 0.537, "harmonic_wavenumbers_cm⁻¹": "45 46 71 101 119 144 151 160 182 212 313 452 466 473 507 584 850 3786", "atoms_Å": "Mo 0.000 0.000 0.000; Cl -2.669 1.695 -1.959; Cl 1.539 -1.520 0.315; Cl 0.935 1.091 -1.640; Cl -1.905 1.929 -0.149; Cl 0.272 1.026 1.917; O -1.361 -1.063 -0.443; H -2.022 -1.639 -0.031"}}, {"species": "MoCl5(OH)⁻", "spin": "doublet", "⟨S²⟩_in_ωB97M-V": 0.76, "starts_relaxed": {"by the learned potential": 20, "by DFT": 6}, "in_ωB97X-D3(BJ)": {"parts": [{"part": "Mo", "count": 1, "Hirshfeld_charge_e": 0.65, "Hirshfeld_spin": 0.82}, {"part": "Cl", "count": 2, "distances_Å": {"Mo–Cl": 2.348}, "Hirshfeld_charge_e": -0.32, "Hirshfeld_spin": 0.06}, {"part": "Cl", "count": 1, "distances_Å": {"Mo–Cl": 2.458}, "Hirshfeld_charge_e": -0.38, "Hirshfeld_spin": 0.04}, {"part": "Cl", "count": 1, "distances_Å": {"Mo–Cl": 2.299}, "Hirshfeld_charge_e": -0.24, "Hirshfeld_spin": -0.01}, {"part": "Cl", "count": 1, "distances_Å": {"Mo–Cl": 2.3}, "Hirshfeld_charge_e": -0.27, "Hirshfeld_spin": 0.05}, {"part": "OH", "count": 1, "distances_Å": {"Mo–O": 1.828}, "Hirshfeld_charge_e": -0.13, "Hirshfeld_spin": -0.02}], "angles_degrees": {"Cl–Mo–Cl": [83, 87, 88, 89, 92, 101, 173, 176], "Cl–Mo–O": [78, 93, 98, 161]}, "zero_point_energy_eV": 0.547, "harmonic_wavenumbers_cm⁻¹": "74 103 105 154 157 176 178 205 231 296 316 344 368 385 493 707 749 3777", "atoms_Å": "Mo 0.000 0.000 0.000; Cl -0.886 -0.040 -2.174; Cl 1.261 -2.070 -0.405; Cl 1.877 0.979 -0.897; Cl -1.290 1.857 0.420; Cl 0.999 0.290 2.104; O -1.166 -1.269 0.611; H -0.882 -2.192 0.547"}}], "notes_on_the_results": {"doubts": ["ωB97M-V is 0.54 eV from CCSD(T) for e⁻ + MoCl5(OH) → MoCl5⁻ + OH (and over 0.35 eV for the anion's vertical detachment energy, the adiabatic ionisation energy and 2 more thresholds), so the main value is unsure.", "CCSD(T) is unsure, since its triples move it by 1.18 eV for e⁻ + MoCl5(OH) → MoCl4(OH)⁻ + Cl (and over 0.6 eV for the vertical electron affinity, the adiabatic ionisation energy, the anion's vertical detachment energy and 6 more thresholds)."]}, "run_times": ["ωB97X-D3(BJ) relaxations of a neutral species, with its vibrations, and its single points in four functionals and with spin–orbit coupling, and its ions at that structure, its Hartree–Fock orbitals and its dipole in small fields, in PySCF, 3 runs (6 to 8 atoms): 1,296 to 1,564 s each on 8 vCPUs (Intel Xeon).", "CCSD(T) in a quadruple-zeta basis, in PySCF, 18 runs (6 to 8 atoms): 457 to 11,912 s each on 32 vCPUs (AMD EPYC, Intel Xeon).", "search over the ions' shapes, conformers and spins, with the learned potential OrbMol-v2, 3 runs (6 to 8 atoms): 30 to 52 s each on 4 vCPUs (AMD EPYC, Intel Xeon).", "ωB97X-D3(BJ) relaxations of a cation, with its vibrations, and its single points in four functionals and with spin–orbit coupling, in PySCF, 3 runs (6 to 8 atoms): 2,125 to 2,801 s each on 8 vCPUs (AMD EPYC).", "ωB97X-D3(BJ) relaxations of an anion, with its vibrations, and its single points in four functionals and with spin–orbit coupling, in PySCF, 3 runs (6 to 8 atoms): 1,969 to 3,509 s each on 8 vCPUs (AMD EPYC, Intel Xeon).", "ωB97X-D3(BJ) relaxations of a neutral species, with its vibrations, and its single points in four functionals and with spin–orbit coupling, and its ions at that structure, its Hartree–Fock orbitals and its dipole in small fields, in PySCF, 2 runs (1 to 2 atoms): 20 to 21 s each on 4 vCPUs (AMD EPYC).", "CCSD(T) in a quadruple-zeta basis, in PySCF, 6 runs (1 to 2 atoms): 6 to 10 s each on 4 vCPUs (AMD EPYC).", "ωB97X-D3(BJ) relaxations of a cation, with its vibrations, and its single points in four functionals and with spin–orbit coupling, in PySCF, 2 runs (1 to 2 atoms): 14 to 16 s each on 4 vCPUs (AMD EPYC).", "ωB97X-D3(BJ) relaxations of an anion, with its vibrations, and its single points in four functionals and with spin–orbit coupling, in PySCF, 2 runs (1 to 2 atoms): 13 to 16 s each on 4 vCPUs (AMD EPYC)."]}